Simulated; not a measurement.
{"formula": "ZnBe2S3", "space_group": "Fdd2", "property": "point defect", "of": {"defect": "S vacancy", "site": ["S", "16b", 0.0161, 0.4212, 0.6233]}, "method": {"name": "DD-RSH-CAM supercell at one k-point, with the atoms held where r²SCAN left them after a search in PBEsol, and corrected for its size", "program": "VASP 6.6.1, with our DFT code for the band gap and the permittivities, and pydefect 0.10.1 for the correction", "known_error": "Seven anion vacancies' levels were 0.2 eV from measured ones on average."}, "notes": ["Only the nearest neighbours are listed, so longer bonds may be left out.", "The remaining notes are on the crystal's structure and ground state.", "The gap in r²SCAN is typically 20 to 30% too narrow, by our tests."], "caution": "Some of these results are doubtful; see the notes after them.", "structure": {"cell": {"a": 7.148, "b": 21.424, "c": 10.031}, "sites": [["Zn", "16b", 0.0017, 0.1696, 0], ["Be", "8a", 0, 0, 0.0005], ["Be", "8a", 0, 0, 0.4999], ["Be", "16b", 0.0009, 0.1656, 0.4991], ["S", "16b", 0.0018, 0.2576, 0.1332], ["S", "16b", 0.0161, 0.4212, 0.6233], ["S", "16b", 0.0162, 0.0825, 0.6174]], "relaxed_in": "r²SCAN", "starting_structure": "a calculated one from the Alexandria database"}, "values": {"host_band_gap_eV": 4.69, "stable_charges": [2, 0, -1, -2], "transition_levels": [{"charges": "+2/0", "above_valence_band_eV": 2.05, "below_conduction_band_eV": 2.63}, {"charges": "0/-1", "above_valence_band_eV": 4.31, "below_conduction_band_eV": 0.38}, {"charges": "-1/-2", "above_valence_band_eV": 4.49, "below_conduction_band_eV": 0.2}]}, "ground_state": {"method": "r²SCAN", "program": "our DFT code", "energy_above_hull_meV_per_atom": 19, "magnetic_order": "none"}, "notes_on_the_results": {"notes": ["Charges from +2 to −4 were calculated, in a supercell of 72 atoms whose images lie 10.0 Å apart. There, at one mean-value k-point, away from Γ, VASP relaxed 22 defect structures with PBEsol, and then, with r²SCAN, the best at each charge that the defect held. A relaxation stops, often at its first step in the second functional, once it is predicted to gain under 4 meV more in the first or 8 meV in the second, and that gain is counted. One that runs out of steps may have up to 50 meV left. The size correction (after Kumagai and Oba) uses a static permittivity of 7.7 to 7.8 by axis. Of three sites it is on the one that is lowest at a charge of +2, by 0.08 and 0.13 eV in PBEsol. Its other charges were started only there, and on another site its levels may differ.", "VASP then ran DD-RSH-CAM on six of the defect's structures and on the perfect cell, with the atoms held. Those are the states that were stable in r²SCAN or might become so, and the hybrid hasn't tested any other charge. The valence-band top is the perfect cell's highest level, moved by r²SCAN's step from its k-point to the true top, and the gap of 4.7 eV is DD-RSH-CAM's by our DFT code. DD-RSH-CAM's share of exact exchange falls from 100% at short range to 19% at long range, which is the inverse of the crystal's electronic permittivity, and is half way between at 0.4 Å.", "As the Fermi level rises through the gap, the defect's charge goes from +2 to 0, then −1, then −2. (+2/0) lies 2.05 eV above the valence-band top and 2.63 eV below the conduction-band bottom. It takes more than one electron at once (negative U), and there the charge +1 lies 0.19 eV higher. (0/−1) lies 4.31 eV above the valence-band top and 0.38 eV below the conduction-band bottom. (−1/−2) lies 4.49 eV above the valence-band top and 0.20 eV below the conduction-band bottom.", "Counting from the valence-band top, the study from r²SCAN's energies, in HSE06's gap of 4.1 eV, has (+2/0) at 1.59 eV; (0/−1) at 3.81 eV; (−1/−2) at 3.95 eV. That puts (+2/0) 2.51 eV, (0/−1) 0.29 eV and (−1/−2) 0.15 eV below HSE06's conduction-band bottom.", "At a charge of +2, its 2 nearest Be (at first 2.09 Å away) move about 0.5 Å outwards, and its 2 nearest Zn (at first 2.30 Å away) move about 0.45 Å outwards. At a charge of 0, its 2 nearest Be (at first 2.09 Å away) move about 0.15 Å outwards, and its 2 nearest Zn (at first 2.30 Å away) move about 0.6 Å inwards. At a charge of −1, with one unpaired electron and 68% of the atoms' spin on two Be and two Zn, its 2 nearest Be (at first 2.09 Å away) move about 0.05 Å inwards, and its 2 nearest Zn (at first 2.30 Å away) move about 0.75 Å inwards. At a charge of −2, one Zn atom nearby moves 1.1 Å towards the site, and then has 1 Be at 2.29 Å, 2 S at 2.57 to 2.61 Å and 1 Zn at 2.63 Å, while one other Zn atom moves 1.1 Å towards the site.", "That near the conduction-band bottom, and at so high a charge, (−1/−2) may not lie in the gap at all, given the error of the correction for the cell's size.", "The charge −1 is stable by only 0.09 eV, which is within this method's error, so it may not be stable at all."]}, "run_times": {"this_property": ["Our DFT code, r²SCAN DFPT permittivity and Born charges with their ground state (24 atoms, 32 k-points, further k-points of its own for the field's response): 39 s on 16 vCPUs (AMD EPYC).", "Our DFT code, RPA@r²SCAN dielectric matrix at one q-point with its ground state (24 atoms, 3 k-points, 1,602 empty bands, 150 eV screening cutoff): 73 s on 16 vCPUs (AMD EPYC).", "Our DFT code, DD-RSH-CAM single point (24 atoms, 15 k-points): 73 s on 16 vCPUs (Intel Xeon).", "Our DFT code, DD-RSH-CAM's screened stand-in single point with band energies (24 atoms, 15 k-points, bands at 1 k-point): 3.5 min on 16 vCPUs (Intel Xeon).", "Our DFT code, r²SCAN single point (24 atoms, 32 k-points): 13 s on 4 vCPUs (Intel Xeon).", "Our DFT code, HSE06 single point with band energies (24 atoms, 15 k-points, bands at 1 k-point): 45 s on 16 vCPUs (AMD EPYC).", "Our DFT code, r²SCAN single point with band energies (24 atoms, 63 k-points, bands at 4 k-points): 18 s on 4 vCPUs (Intel Xeon).", "Our DFT code, r²SCAN DFPT Γ-point phonons, permittivity and Born charges with their ground state (24 atoms, 32 k-points, further k-points of its own for the field's response): 78 s on 16 vCPUs (AMD EPYC).", "pydefect, finite-size charge corrections, 29 runs: 2 to 4 s each on 4 vCPUs (AMD EPYC), summing to 83 s.", "Its runs, timed or not, include those on the perfect crystal, and the semilocal search for the defect's structures."]}}